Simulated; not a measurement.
{"formula": "AgZnGaS3", "space_group": "Cm", "property": "point defect", "of": {"defect": "Zn on Ga's site"}, "method": {"name": "r²SCAN supercell at one k-point, searched from several starting structures in PBEsol, corrected for its size, and set against HSE06's band edges", "program": "VASP 6.6.1, with our DFT code for the band edges and the permittivity, and pydefect 0.10.1 for the correction"}, "notes": ["Charges from +1 to −1 were calculated, in a supercell of 48 atoms whose images lie 9.5 Å apart. There, at one mean-value k-point, away from Γ, VASP relaxed eight defect structures with PBEsol, and then, with r²SCAN, the best at each charge that the defect held. A relaxation stops, often at its first step in the second functional, once it is predicted to gain under 4 meV more in the first or 8 meV in the second, and that gain is counted. One that runs out of steps may have up to 50 meV left. The size correction (after Kumagai and Oba) uses a static permittivity of 8.6 to 9.4 by axis.", "The remaining notes are on the crystal's structure and ground state.", "r²SCAN puts Cu's and Ag's filled d levels too high, so such a compound's gap is typically 0.6 to 1.1 eV too narrow, and can close."], "caution": "Some of these results are doubtful; see the notes after them.", "values": {"host_band_gap_eV": 1.93, "stable_charges": [0, -1], "further_charges_may_be_stable": true, "transition_levels": [{"charges": "0/-1", "above_valence_band_eV": null, "below_conduction_band_eV": null}], "formation_energy_with_fermi_level_at_valence_band_top_eV": {"+1": 1.29, "0": 0.37, "-1": 0.82}, "formation_energy_with_fermi_level_in_mid_gap_eV": -0.14, "growth_for_these_energies": {"favours_the_defect": "most", "chemical_potentials_from_elements_at_0_K_eV": {"Zn": -1.93, "Ga": -2.29}, "in_equilibrium_with": ["the phases into which the crystal would decompose, in its place", "solid ZnS from the Materials Project", "solid AgGaS₂ from the Materials Project", "solid AgS₂ (structure by analogy)", "solid Ag₂S from the Materials Project"]}, "opposite_growth": {"chemical_potentials_from_elements_at_0_K_eV": {"Zn": -1.17, "Ga": -0.94}, "in_equilibrium_with": ["the phases into which the crystal would decompose, in its place", "elemental Ag", "solid ZnS from the Materials Project", "solid AgGaS₂ from the Materials Project", "solid ZnGa₂S₄ from the Materials Project"], "adds_to_formation_energy_eV": 0.59}, "unpaired_electrons": {"0": 1, "-1": 0}}, "structure": {"cell": {"a": 12.933, "b": 3.798, "c": 5.666, "beta": 115.86}, "sites": [["Ag", "2a", 0, 0, 0], ["Zn", "2a", 0.3326, 0, 0.3155], ["Ga", "2a", 0.6638, 0, 0.6643], ["S", "2a", 0.1777, 0, 0.4378], ["S", "2a", 0.4986, 0, 0.6981], ["S", "2a", 0.8182, 0, 0.0662]], "relaxed_in": "r²SCAN", "starting_structure": "a calculated one, made by putting other elements into a structure from the Materials Project or the Crystallography Open Database and relaxing it with the learned potential PET-OMat"}, "ground_state": {"method": "r²SCAN", "program": "our DFT code", "energy_above_hull_meV_per_atom": 22, "magnetic_order": "none"}, "notes_on_the_results": {"notes": ["Aligned by the mean electrostatic potential, HSE06's valence-band top lies 0.47 eV below r²SCAN's, and its conduction-band bottom 0.21 eV above r²SCAN's, whose gap is 1.25 eV with the supercell's settings. Unless it is said below, a deep level stays put while those edges move, so its depth changes by that edge's shift.", "It isn't clear whether one of its orbitals shifts with a band edge from r²SCAN to HSE06, which leaves its donor level and its acceptor level unsettled.", "At a charge of −1, it has 4 S at 2.26 to 2.38 Å, where Ga had 4 S at 2.23 to 2.34 Å. At a charge of 0, with one unpaired electron and 61% of the atoms' spin on three S and two Ag, it has 4 S at 2.30 to 2.37 Å, where Ga had 4 S at 2.23 to 2.34 Å.", "These energies put the crystal 22 meV per atom above its competing phases of other formulas, which is within the functional's error, so it is taken as level with them, which narrows the chemical potentials' range or fixes them.", "The following capture's numbers are only for information, and aren't settled, since its level may in truth be shallow. At a charge of 0 the defect can capture an electron from the conduction-band bottom, which frees 1.48 eV. The atoms then move, by 1.2 amu^½ Å in mass-weighted distance, and give 0.14 eV to phonons, so the emission peaks at 1.34 eV. Of that relaxation, 0.08 eV is the correction for the cell's size, mostly for the ions' polarisation beyond it. The motion and its forces are only those within the cell. They relax too little within the cell for the phonons' energy to be told from noise, but by a classical estimate the band is 0.20 eV wide at half its height at 300 K. As it came, that energy is 31 meV, for a Huang–Rhys factor of 4.5, which is only for information. The two states' parabolas cross 3.2 eV up, which is the classical barrier to capture without light. Any error in HSE06's gap passes into these energies.", "These further numbers aren't settled. At a charge of 0 the search for a trapped hole found one that is bound by 0.47 eV, but only 24% of it lies on its leading atom. The distortion that traps the hole costs 0.20 eV, so that its light would peak at 1.26 eV.", "These numbers aren't settled, and are only for information. Counted from the valence-band top, the runs put the level (0/−1) at 0.45 eV.", "With the Fermi level less than 1.11 eV below the conduction-band bottom its energy is below zero, so it would form until it had pushed the Fermi level back.", "At a charge of +1, where it isn't stable, the last carriers may be the band's own, which only so small a cell holds near the defect. Only the nearest neighbours are listed, so longer bonds may be left out."], "on_the_method": {"known_error": "This sort of defect wasn't checked systematically, but donors' levels deeper than 0.1 eV were 0.4 eV from measured ones on average, and anion vacancies' 0.6 eV; formation energies were 0.5 eV off for Schottky and Frenkel pairs, nearly all in halides, and a like calculation of neutral oxygen vacancies was 0.8 eV off."}}, "run_times": {"this_property": ["Our DFT code, r²SCAN single point (6 atoms, 64 k-points): 4 s on 4 vCPUs (AMD EPYC 9R45).", "Our DFT code, HSE06 single point with band energies (6 atoms, 135 k-points, bands at 1 k-point): 69 s on 16 vCPUs (Intel Xeon).", "Our DFT code, r²SCAN single point with band energies (6 atoms, 135 k-points, bands at 4 k-points): 13 s on 4 vCPUs (Intel Xeon).", "Our DFT code, r²SCAN DFPT Γ-point phonons, permittivity and Born charges with their ground state (6 atoms, 200 k-points, 1,372-point k-mesh for the density and further k-points of its own for the field's response): 49 s on 16 vCPUs (AMD EPYC).", "pydefect, finite-size charge corrections, 17 runs: 1 to 3 s each on 4 vCPUs, summing to 33 s.", "Its runs, timed or not, include those on the perfect crystal, and any on an element, but not those behind its hull of competing phases."]}}